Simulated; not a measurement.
{"series": "Wet etching by HF, with 3 further water molecules: MF₂ with two M′H₃ groups, one of which leaves", "what_changes": "the elements M and M′", "about": "These values are gathered from the members' own records, and the series may have further members that aren't given here. A pair of members is compared in the methods that have both. The methods disagree on it if two put it in opposite orders, each by more than any stated margin, and it's otherwise too close to tell if one is within that margin. Signs are counted likewise. A percentage is null where the mean size is within the margin. Agreement between methods doesn't show that they're right.", "quantities": [{"quantity": "the free-energy barrier at 25 °C, in kJ/mol, as the largest rise from the separate reactants, their complex or an intermediate", "methods_and_checks": ["Each cluster is a free molecule, whose name gives the bond that breaks after a dash, or as atoms 1 and 2 of its SMILES, and one step's rate isn't a film's etch rate. The functionals' values are def2-TZVPD single points by PySCF 2.15.1, in SMD water unless another continuum is named, on B3LYP-D4's structures, which a learned potential proposed, and with B3LYP-D4's vibrations. Any CCSD(T) is Psi4 1.11's DLPNO, with MP2's correction to the basis limit and ωB97M-V's solvation. The separate reactants are the cluster alone, and the etchant with its waters, each at 1 mol/L but for water, which is pure. Every method's barrier is along the path whose top is the lowest found by ωB97M-V, though it may start from a minimum beside that path, and every method's highest free energy is on that same path, which needn't be the lowest by the other methods. These calculations missed their check against measurements. ωB97M-V's barriers are 13 kJ/mol (17%) off on average for molecules in water, and order 49 of 53 clearly different pairs rightly, but its differences are about as far off as the measured ones are large. Against films' etch rates it's 27 kJ/mol (30%) off for Si, Ge and their compounds, and 44 (54%) too low for metals' oxides. It orders only 24 of 35 clear pairs of films rightly, and wrongly makes nitride faster than silica in dilute HF, and Ge slower than Si in H₂O₂."], "members": [{"member": "Si(SiH₃)F₂–SiH₃", "note": "Associative.", "ωB97M-V": 69.7, "PBE0-D3(BJ)": 78.1, "r²SCAN-D4": 65.5, "LC-ωPBE-D3(BJ)": 87.9, "CCSD(T)": 84.6, "ωB97M-V in C-PCM": 81.4}, {"member": "Si(GeH₃)F₂–GeH₃", "note": "Associative.", "ωB97M-V": 62.0, "PBE0-D3(BJ)": 66.1, "r²SCAN-D4": 56.3, "LC-ωPBE-D3(BJ)": 80.9, "ωB97M-V in C-PCM": 76.2}, {"member": "Ge(SiH₃)F₂–SiH₃", "note": "Direct.", "ωB97M-V": 161.0, "PBE0-D3(BJ)": 164.2, "r²SCAN-D4": 151.1, "LC-ωPBE-D3(BJ)": 173.2, "ωB97M-V in C-PCM": 168.4}, {"member": "Ge(GeH₃)F₂–GeH₃", "note": "Direct. Its record lists a doubt.", "ωB97M-V": 145.6, "PBE0-D3(BJ)": 149.5, "r²SCAN-D4": 140.2, "LC-ωPBE-D3(BJ)": 162.7, "ωB97M-V in C-PCM": 167.3}], "agreement": {"margin": 4.0, "all methods": {"on_each_member's_sign": {"agree": 4, "disagree": 0}, "on_each_pair's_order": {"agree": 5, "disagree": 0, "too_close_to_tell": 1}}, "PBE0-D3(BJ) against ωB97M-V": {"on_each_member's_sign": {"agree": 4, "disagree": 0}, "on_each_pair's_order": {"agree": 6, "disagree": 0}, "mean_difference": 4.9, "mean_absolute_difference_as_percent_of_the_mean_size": 4.5, "mean_absolute_difference_in_changes_between_members_as_percent_of_their_mean_size": 4.2}, "r²SCAN-D4 against ωB97M-V": {"on_each_member's_sign": {"agree": 4, "disagree": 0}, "on_each_pair's_order": {"agree": 6, "disagree": 0}, "mean_difference": -6.3, "mean_absolute_difference_as_percent_of_the_mean_size": 5.7, "mean_absolute_difference_in_changes_between_members_as_percent_of_their_mean_size": 4.7}, "LC-ωPBE-D3(BJ) against ωB97M-V": {"on_each_member's_sign": {"agree": 4, "disagree": 0}, "on_each_pair's_order": {"agree": 6, "disagree": 0}, "mean_difference": 16.6, "mean_absolute_difference_as_percent_of_the_mean_size": 15.1, "mean_absolute_difference_in_changes_between_members_as_percent_of_their_mean_size": 5.7}, "ωB97M-V in C-PCM against ωB97M-V": {"on_each_member's_sign": {"agree": 4, "disagree": 0}, "on_each_pair's_order": {"agree": 5, "disagree": 0, "too_close_to_tell": 1}, "mean_difference": 13.8, "mean_absolute_difference_as_percent_of_the_mean_size": 12.5, "mean_absolute_difference_in_changes_between_members_as_percent_of_their_mean_size": 12.2}}}, {"quantity": "the path's highest free energy above the separate reactants at 25 °C, in kJ/mol", "methods_and_checks": ["Each cluster is a free molecule, whose name gives the bond that breaks after a dash, or as atoms 1 and 2 of its SMILES, and one step's rate isn't a film's etch rate. The functionals' values are def2-TZVPD single points by PySCF 2.15.1, in SMD water unless another continuum is named, on B3LYP-D4's structures, which a learned potential proposed, and with B3LYP-D4's vibrations. Any CCSD(T) is Psi4 1.11's DLPNO, with MP2's correction to the basis limit and ωB97M-V's solvation. The separate reactants are the cluster alone, and the etchant with its waters, each at 1 mol/L but for water, which is pure. Every method's barrier is along the path whose top is the lowest found by ωB97M-V, though it may start from a minimum beside that path, and every method's highest free energy is on that same path, which needn't be the lowest by the other methods. These calculations missed their check against measurements. ωB97M-V's barriers are 13 kJ/mol (17%) off on average for molecules in water, and order 49 of 53 clearly different pairs rightly, but its differences are about as far off as the measured ones are large. Against films' etch rates it's 27 kJ/mol (30%) off for Si, Ge and their compounds, and 44 (54%) too low for metals' oxides. It orders only 24 of 35 clear pairs of films rightly, and wrongly makes nitride faster than silica in dilute HF, and Ge slower than Si in H₂O₂."], "members": [{"member": "Si(SiH₃)F₂–SiH₃", "ωB97M-V": 69.7, "PBE0-D3(BJ)": 78.1, "r²SCAN-D4": 65.5, "LC-ωPBE-D3(BJ)": 87.9, "CCSD(T)": 84.6, "ωB97M-V in C-PCM": 81.4}, {"member": "Si(GeH₃)F₂–GeH₃", "ωB97M-V": 62.0, "PBE0-D3(BJ)": 66.1, "r²SCAN-D4": 56.3, "LC-ωPBE-D3(BJ)": 80.9, "ωB97M-V in C-PCM": 76.2}, {"member": "Ge(SiH₃)F₂–SiH₃", "ωB97M-V": 161.0, "PBE0-D3(BJ)": 164.2, "r²SCAN-D4": 151.1, "LC-ωPBE-D3(BJ)": 173.2, "ωB97M-V in C-PCM": 168.4}, {"member": "Ge(GeH₃)F₂–GeH₃", "ωB97M-V": 145.6, "PBE0-D3(BJ)": 149.5, "r²SCAN-D4": 140.2, "LC-ωPBE-D3(BJ)": 162.7, "ωB97M-V in C-PCM": 167.3}], "agreement": {"margin": 4.0, "all methods": {"on_each_member's_sign": {"agree": 4, "disagree": 0}, "on_each_pair's_order": {"agree": 5, "disagree": 0, "too_close_to_tell": 1}}, "PBE0-D3(BJ) against ωB97M-V": {"on_each_member's_sign": {"agree": 4, "disagree": 0}, "on_each_pair's_order": {"agree": 6, "disagree": 0}, "mean_difference": 4.9, "mean_absolute_difference_as_percent_of_the_mean_size": 4.5, "mean_absolute_difference_in_changes_between_members_as_percent_of_their_mean_size": 4.2}, "r²SCAN-D4 against ωB97M-V": {"on_each_member's_sign": {"agree": 4, "disagree": 0}, "on_each_pair's_order": {"agree": 6, "disagree": 0}, "mean_difference": -6.3, "mean_absolute_difference_as_percent_of_the_mean_size": 5.7, "mean_absolute_difference_in_changes_between_members_as_percent_of_their_mean_size": 4.7}, "LC-ωPBE-D3(BJ) against ωB97M-V": {"on_each_member's_sign": {"agree": 4, "disagree": 0}, "on_each_pair's_order": {"agree": 6, "disagree": 0}, "mean_difference": 16.6, "mean_absolute_difference_as_percent_of_the_mean_size": 15.1, "mean_absolute_difference_in_changes_between_members_as_percent_of_their_mean_size": 5.7}, "ωB97M-V in C-PCM against ωB97M-V": {"on_each_member's_sign": {"agree": 4, "disagree": 0}, "on_each_pair's_order": {"agree": 5, "disagree": 0, "too_close_to_tell": 1}, "mean_difference": 13.8, "mean_absolute_difference_as_percent_of_the_mean_size": 12.5, "mean_absolute_difference_in_changes_between_members_as_percent_of_their_mean_size": 12.2}}}, {"quantity": "the free energy of the whole reaction with the neutral reagent, between separate molecules with no explicit water at 25 °C, in kJ/mol", "methods_and_checks": ["Each cluster is a free molecule, whose name gives the bond that breaks after a dash, or as atoms 1 and 2 of its SMILES, and one step's rate isn't a film's etch rate. The functionals' values are def2-TZVPD single points by PySCF 2.15.1, in SMD water unless another continuum is named, on B3LYP-D4's structures, which a learned potential proposed, and with B3LYP-D4's vibrations. Any CCSD(T) is Psi4 1.11's DLPNO, with MP2's correction to the basis limit and ωB97M-V's solvation. The separate reactants are the cluster alone, and the etchant with its waters, each at 1 mol/L but for water, which is pure.", "Against eight measured equilibria, ωB97M-V's net reactions are 28 kJ/mol (109%) too favourable for the four in which HF replaces a borate's OH, and 6 (47%) off on average for the rest.", "Against the NBS tables (Wagman et al., J. Phys. Chem. Ref. Data 11, Suppl. 2, 1982), ωB97M-V in SMD hydrates a lone HF 14 kJ/mol (43%) too weakly, and a water 4 kJ/mol (16%) too strongly, which by itself makes the side with HF too high."], "members": [{"member": "Si(SiH₃)F₂–SiH₃", "ωB97M-V": -158.3, "PBE0-D3(BJ)": -135.7, "r²SCAN-D4": -154.2, "LC-ωPBE-D3(BJ)": -142.3, "CCSD(T)": -155.2, "ωB97M-V in C-PCM": -159.9}, {"member": "Si(GeH₃)F₂–GeH₃", "ωB97M-V": -140.5, "PBE0-D3(BJ)": -122.6, "r²SCAN-D4": -139.1, "LC-ωPBE-D3(BJ)": -129.9, "CCSD(T)": -137.9, "ωB97M-V in C-PCM": -141.5}, {"member": "Ge(SiH₃)F₂–SiH₃", "ωB97M-V": -58.6, "PBE0-D3(BJ)": -41.5, "r²SCAN-D4": -57.0, "LC-ωPBE-D3(BJ)": -49.4, "CCSD(T)": -50.5, "ωB97M-V in C-PCM": -57.6}, {"member": "Ge(GeH₃)F₂–GeH₃", "ωB97M-V": -44.2, "PBE0-D3(BJ)": -29.9, "r²SCAN-D4": -44.1, "LC-ωPBE-D3(BJ)": -38.8, "CCSD(T)": -35.2, "ωB97M-V in C-PCM": -40.9}], "agreement": {"margin": 4.0, "all methods": {"on_each_member's_sign": {"agree": 4, "disagree": 0}, "on_each_pair's_order": {"agree": 6, "disagree": 0}}, "PBE0-D3(BJ) against ωB97M-V": {"on_each_member's_sign": {"agree": 4, "disagree": 0}, "on_each_pair's_order": {"agree": 6, "disagree": 0}, "mean_difference": 18.0, "mean_absolute_difference_as_percent_of_the_mean_size": 17.9, "mean_absolute_difference_in_changes_between_members_as_percent_of_their_mean_size": 6.1}, "r²SCAN-D4 against ωB97M-V": {"on_each_member's_sign": {"agree": 4, "disagree": 0}, "on_each_pair's_order": {"agree": 6, "disagree": 0}, "mean_difference": 1.8, "mean_absolute_difference_as_percent_of_the_mean_size": 1.8, "mean_absolute_difference_in_changes_between_members_as_percent_of_their_mean_size": 2.9}, "LC-ωPBE-D3(BJ) against ωB97M-V": {"on_each_member's_sign": {"agree": 4, "disagree": 0}, "on_each_pair's_order": {"agree": 6, "disagree": 0}, "mean_difference": 10.3, "mean_absolute_difference_as_percent_of_the_mean_size": 10.3, "mean_absolute_difference_in_changes_between_members_as_percent_of_their_mean_size": 7.8}, "CCSD(T) against ωB97M-V": {"on_each_member's_sign": {"agree": 4, "disagree": 0}, "on_each_pair's_order": {"agree": 6, "disagree": 0}, "mean_difference": 5.7, "mean_absolute_difference_as_percent_of_the_mean_size": 5.7, "mean_absolute_difference_in_changes_between_members_as_percent_of_their_mean_size": 5.7}, "ωB97M-V in C-PCM against ωB97M-V": {"on_each_member's_sign": {"agree": 4, "disagree": 0}, "on_each_pair's_order": {"agree": 6, "disagree": 0}, "mean_difference": 0.425, "mean_absolute_difference_as_percent_of_the_mean_size": 1.7, "mean_absolute_difference_in_changes_between_members_as_percent_of_their_mean_size": 3.9}}}]}